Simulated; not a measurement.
{"formula": "Sr4Sn4O11", "space_group": "P1", "property": "Raman spectrum", "method": {"name": "harmonic modes at Γ, from force constants, Born charges and Raman tensors by perturbation theory in r²SCAN, with Placzek's formula for a powder's areas at 532 nm and 300 K, off resonance", "program": "The DFT code, with our own scripts for the modes, their symmetries and their areas", "known_error": "In our tests on 40 insulators, half of 110 measured Raman lines were met within 1.4%, and nine in ten within 7%; the line of largest area was the one that is measured strongest in 8 of 10 crystals (whose spectra we took from memory), and no efficiency was set against a measured one."}, "notes": ["Strongest means of largest area. Widths aren't calculated, and a narrow line may stand taller.", "Only a few kinds of bond are examined in naming a mode's motion, so it may also stretch others.", "Polar modes are given at their transverse frequencies, with only the Raman area that is scattered within about 15 cm⁻¹ of those. Their longitudinal and oblique waves scatter at other frequencies, and are left out of the lines, the total and the shares.", "Stability away from Γ wasn't calculated.", "The values leave out spin–orbit coupling.", "The remaining notes are on the crystal's structure and ground state.", "The gap of an oxide of Zn, Cd, In or tetravalent Sn in r²SCAN is often half the real one."], "caution": "Some of these results are doubtful; see the notes after them.", "values": {"lines_allowed_by_symmetry": 54, "strongest_line_cm-1": 507, "strongest_line_percent_of_area": 20, "strongest_line_efficiency_1e-9_per_cm_per_sr": 7900, "total_efficiency_1e-9_per_cm_per_sr": 40000, "lines": [{"frequency_cm-1": 70, "symmetry": "A", "area_percent_of_strongest": 42, "kinetic_energy_and_motion": "Sr 43%, O 39%, Sn 18%"}, {"frequency_cm-1": 77, "symmetry": "A", "area_percent_of_strongest": 24, "kinetic_energy_and_motion": "Sr 65%, O 29%"}, {"frequency_cm-1": 85, "symmetry": "A", "area_percent_of_strongest": 14, "kinetic_energy_and_motion": "Sr 55%, O 28%, Sn 17%"}, {"frequency_cm-1": 94, "symmetry": "A", "area_percent_of_strongest": 4, "kinetic_energy_and_motion": "Sr 61%, O 26%"}, {"frequency_cm-1": 106, "symmetry": "A", "area_percent_of_strongest": 10, "kinetic_energy_and_motion": "Sr 47%, O 34%, Sn 19%"}, {"frequency_cm-1": 108, "symmetry": "A", "area_percent_of_strongest": 26, "kinetic_energy_and_motion": "Sr 49%, Sn 37%"}, {"frequency_cm-1": 110, "symmetry": "A", "area_percent_of_strongest": 20, "kinetic_energy_and_motion": "Sr 61%, Sn 24%, O 16%"}, {"frequency_cm-1": 115, "symmetry": "A", "area_percent_of_strongest": 7, "kinetic_energy_and_motion": "O 37%, Sr 32%, Sn 30%"}, {"frequency_cm-1": 122, "symmetry": "A", "area_percent_of_strongest": 18, "kinetic_energy_and_motion": "Sr 72%, Sn 16%"}, {"frequency_cm-1": 126, "symmetry": "A", "area_percent_of_strongest": 2, "kinetic_energy_and_motion": "Sn 40%, Sr 37%, O 23%"}, {"frequency_cm-1": 133, "symmetry": "A", "area_percent_of_strongest": 12, "kinetic_energy_and_motion": "Sr 65%, Sn 21%"}, {"frequency_cm-1": 139, "symmetry": "A", "area_percent_of_strongest": 3, "kinetic_energy_and_motion": "Sr 51%, Sn 28%, O 21%"}, {"frequency_cm-1": 142, "symmetry": "A", "area_percent_of_strongest": 4, "kinetic_energy_and_motion": "Sr 64%, O 18%, Sn 18%"}, {"frequency_cm-1": 144, "symmetry": "A", "area_percent_of_strongest": 3, "kinetic_energy_and_motion": "Sr 46%, Sn 41%"}, {"frequency_cm-1": 146, "symmetry": "A", "area_percent_of_strongest": 7, "kinetic_energy_and_motion": "Sr 50%, Sn 32%, O 18%"}, {"frequency_cm-1": 152, "symmetry": "A", "area_percent_of_strongest": 4, "kinetic_energy_and_motion": "Sr 77%"}, {"frequency_cm-1": 165, "symmetry": "A", "area_percent_of_strongest": 13, "kinetic_energy_and_motion": "O 48%, Sr 34%, Sn 18%"}, {"frequency_cm-1": 170, "symmetry": "A", "area_percent_of_strongest": 4, "kinetic_energy_and_motion": "Sr 60%, O 29%"}, {"frequency_cm-1": 183, "symmetry": "A", "area_percent_of_strongest": 19, "kinetic_energy_and_motion": "Sn 47%, O 37%, Sr 16%"}, {"frequency_cm-1": 190, "symmetry": "A", "area_percent_of_strongest": 29, "kinetic_energy_and_motion": "O 50%, Sn 33%, Sr 18%"}, {"frequency_cm-1": 196, "symmetry": "A", "area_percent_of_strongest": 24, "kinetic_energy_and_motion": "O 44%, Sn 43%"}, {"frequency_cm-1": 202, "symmetry": "A", "area_percent_of_strongest": 13, "kinetic_energy_and_motion": "Sn 51%, O 36%"}, {"frequency_cm-1": 218, "symmetry": "A", "area_percent_of_strongest": 7, "kinetic_energy_and_motion": "O 77%, Sn 17%"}, {"frequency_cm-1": 224, "symmetry": "A", "area_percent_of_strongest": 4, "kinetic_energy_and_motion": "O 58%, Sn 38%"}, {"frequency_cm-1": 232, "symmetry": "A", "area_percent_of_strongest": 2, "kinetic_energy_and_motion": "O 53%, Sn 45%"}, {"frequency_cm-1": 241, "symmetry": "A", "area_percent_of_strongest": 1, "kinetic_energy_and_motion": "O 75%, Sn 19%"}, {"frequency_cm-1": 243, "symmetry": "A", "area_percent_of_strongest": 2, "kinetic_energy_and_motion": "Sn 72%, O 26%"}, {"frequency_cm-1": 253, "symmetry": "A", "area_percent_of_strongest": 5, "kinetic_energy_and_motion": "O 68%, Sn 27%"}, {"frequency_cm-1": 259, "symmetry": "A", "area_percent_of_strongest": 2, "kinetic_energy_and_motion": "O 50%, Sn 44%"}, {"frequency_cm-1": 265, "symmetry": "A", "area_percent_of_strongest": 2, "kinetic_energy_and_motion": "O 64%, Sn 33%"}, {"frequency_cm-1": 277, "symmetry": "A", "area_percent_of_strongest": 6, "kinetic_energy_and_motion": "O 78%, Sn 18%"}, {"frequency_cm-1": 281, "symmetry": "A", "area_percent_of_strongest": 3, "kinetic_energy_and_motion": "O 89%"}, {"frequency_cm-1": 304, "symmetry": "A", "area_percent_of_strongest": 2, "kinetic_energy_and_motion": "O 87%"}, {"frequency_cm-1": 311, "symmetry": "A", "area_percent_of_strongest": "<1", "kinetic_energy_and_motion": "O 84%"}, {"frequency_cm-1": 320, "symmetry": "A", "area_percent_of_strongest": 3, "kinetic_energy_and_motion": "O 86%"}, {"frequency_cm-1": 330, "symmetry": "A", "area_percent_of_strongest": 1, "kinetic_energy_and_motion": "O 63%, Sn 32%"}, {"frequency_cm-1": 339, "symmetry": "A", "area_percent_of_strongest": 2, "kinetic_energy_and_motion": "O 88%"}, {"frequency_cm-1": 343, "symmetry": "A", "area_percent_of_strongest": 1, "kinetic_energy_and_motion": "O 90%"}, {"frequency_cm-1": 357, "symmetry": "A", "area_percent_of_strongest": 2, "kinetic_energy_and_motion": "O 87%"}, {"frequency_cm-1": 369, "symmetry": "A", "area_percent_of_strongest": 1, "kinetic_energy_and_motion": "O 87%"}, {"frequency_cm-1": 386, "symmetry": "A", "area_percent_of_strongest": 2, "kinetic_energy_and_motion": "O 98%"}, {"frequency_cm-1": 421, "symmetry": "A", "area_percent_of_strongest": 1, "kinetic_energy_and_motion": "O 98%"}, {"frequency_cm-1": 432, "symmetry": "A", "area_percent_of_strongest": 1, "kinetic_energy_and_motion": "O 84%"}, {"frequency_cm-1": 479, "symmetry": "A", "area_percent_of_strongest": 6, "kinetic_energy_and_motion": "O 100%; stretches Sn–O"}, {"frequency_cm-1": 507, "symmetry": "A", "area_percent_of_strongest": 100, "kinetic_energy_and_motion": "O 95%; stretches Sn–O"}, {"frequency_cm-1": 511, "symmetry": "A", "area_percent_of_strongest": 5, "kinetic_energy_and_motion": "O 100%; stretches Sn–O"}, {"frequency_cm-1": 569, "symmetry": "A", "area_percent_of_strongest": "<1", "kinetic_energy_and_motion": "O 93%; stretches Sn–O"}, {"frequency_cm-1": 578, "symmetry": "A", "area_percent_of_strongest": "<1", "kinetic_energy_and_motion": "O 95%; stretches Sn–O"}, {"frequency_cm-1": 590, "symmetry": "A", "area_percent_of_strongest": "<1", "kinetic_energy_and_motion": "O 93%; stretches Sn–O"}, {"frequency_cm-1": 594, "symmetry": "A", "area_percent_of_strongest": 1, "kinetic_energy_and_motion": "O 92%; stretches Sn–O"}, {"frequency_cm-1": 639, "symmetry": "A", "area_percent_of_strongest": 10, "kinetic_energy_and_motion": "O 98%; stretches Sn–O"}, {"frequency_cm-1": 657, "symmetry": "A", "area_percent_of_strongest": 21, "kinetic_energy_and_motion": "O 99%; stretches Sn–O"}, {"frequency_cm-1": 670, "symmetry": "A", "area_percent_of_strongest": 5, "kinetic_energy_and_motion": "O 94%; stretches Sn–O"}, {"frequency_cm-1": 736, "symmetry": "A", "area_percent_of_strongest": "<1", "kinetic_energy_and_motion": "O 100%; stretches Sn–O"}], "optical_modes_by_where_symmetry_allows_them": {"Raman and infrared": "54A"}, "mean_electronic_permittivity": 5.06}, "structure": {"cell": {"a": 5.747, "b": 5.7, "c": 8.214, "alpha": 89.32, "beta": 90.28, "gamma": 88.17}, "sites": [["Sr", "1a", 0, 0, 0], ["Sr", "1a", 0.005, 0.0402, 0.4917], ["Sr", "1a", 0.5056, 0.5621, 0.4919], ["Sr", "1a", 0.5125, 0.5194, 0.0011], ["Sn", "1a", 0.0113, 0.5227, 0.246], ["Sn", "1a", -0.0056, 0.5351, 0.747], ["Sn", "1a", 0.491, 0.0545, 0.7406], ["Sn", "1a", 0.5094, 0.0286, 0.2449], ["O", "1a", 0.0768, 0.531, -0.0051], ["O", "1a", 0.2262, 0.8054, 0.2761], ["O", "1a", 0.2371, 0.7741, 0.7084], ["O", "1a", 0.2952, 0.3114, 0.2906], ["O", "1a", 0.4427, 0.0465, 0.0028], ["O", "1a", 0.5812, -0.0035, 0.4863], ["O", "1a", 0.7291, 0.7407, 0.2074], ["O", "1a", 0.7179, 0.758, 0.7822], ["O", "1a", 0.8205, 0.2385, 0.7722], ["O", "1a", 0.7966, 0.2431, 0.2139], ["O", "1a", 0.9478, 0.5096, 0.4964]], "relaxed_in": "r²SCAN", "starting_structure": "a calculated one from the Open Quantum Materials Database"}, "ground_state": {"method": "r²SCAN", "program": "dft", "energy_above_hull_meV_per_atom": 76, "magnetic_order": "none"}, "notes_on_the_results": {"notes": ["In the vibration at 507 cm⁻¹, with the largest move of an atom taken as 0.1 Å, the first-order changes of length include −0.10 to +0.10 Å for Sn–O (2.00 to 2.22 Å long, and changing most at 2.00) and −0.03 to +0.01 Å for Sr–O (2.46 to 2.95 Å long, and changing most at 2.50).", "For the three strongest lines, the sites with at least 15% of the kinetic energy are: O3 (37%), O9 (27%) and O8 (25%) in the A line at 507 cm⁻¹; Sr4 (23%) and O9 (18%) in the A line at 70 cm⁻¹; O9 (18%) and Sn2 (17%) in the A line at 190 cm⁻¹. An element's sites are numbered in the structure's order.", "With a least direct gap of only 1.64 eV in r²SCAN, the Raman strengths are rough, and in our test a gap of 1.2 eV gave ZnO the wrong strongest line. They grow fast as a gap narrows, so any error in the gap shows in them, and a laser of 2.33 eV that is near the real gap, or above it, gives other strengths, by resonance."]}, "run_times": {"this_property": ["r²SCAN DFPT Γ-point phonons, permittivity and Born charges with their ground state (19 atoms, 60 k-points, 210-point k-mesh for the density and further k-points of its own for the field's response): 7.8 min on 16 vCPUs (Intel Xeon).", "r²SCAN DFPT Raman tensors and χ⁽²⁾ with their ground state (19 atoms, 48 k-points, 144-point k-mesh for the density and further k-points of its own for the field's response): 11 min on 16 vCPUs (Intel Xeon).", "Together these used 5.1 vCPU-hours."]}}